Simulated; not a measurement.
{"property": "adsorption energy", "adsorbate": "BuPO3H2", "adsorbate_name": "butylphosphonic acid", "adsorbate_formula": "C4H11O3P", "surface": "TiN(111), with a full layer of O in the places of the next N, and H on one O in three", "series": ["Adsorption of butyl compounds, BuX, on TiN(111), with a full layer of O in the places of the next N, and H on one O in three, changing the head group X", "Adsorption of BuPO3H2 on the metals, nitrides and oxides that meet in selective deposition, changing the surface", "Adsorption of BuPO3H2 on TiN(111), changing how the surface is ended"], "definition": "The energy of the slab with one adsorbate, less those of the relaxed clean slab and the free adsorbate, so that a negative one means binding. It has no zero-point, thermal or spin–orbit term.", "method": "Plane-wave PAW DFT, with a dipole correction and Gaussian smearing of 0.2 eV, extrapolated to none. r²SCAN+rVV10 relaxed the slabs at a cutoff of 570 eV with a shifted 2×2 mesh, and their energies are single points with a shifted 3×3 mesh. rev-vdW-DF2 and vdW-DF2 each relaxed the lowest structure and its references again, with no search of its own (so a looser form may be lower in it) and with the slab scaled to its own lattice, at 510 eV (570 for vdW-DF2). The free adsorbate is in a box, at Γ with 0.01 eV of smearing, relaxed from a conformer that the learned potential OrbMol chose. The DFT code's cutoffs are the middle of a smooth edge, and its single points have its search for lower electronic states. The slab's runs have no spin.", "slab": "The slab was cut from the bulk crystal, with 7 atomic layers, of which 4 are Ti. The lowest 3 are held at the bulk's places. A held layer of O covers its back. Its pattern was then repeated in a wider cell. Its cell has 84 Ti, 63 N, 42 O and 7 H, and one adsorbate on one side, which is 0.62 per nm².", "search": "The learned potential PET-MAD with D3 and another learned potential proposed poses from 240 starts and 48 further moves. DFT took a few steps in 10 trials, and went on to relax 5. The search was for the whole molecule, and didn't look for its reactions, whose products may lie much lower. Starts were put in contact, so a barrier may lie between the gas and a structure here.", "known_errors": "This sort of face wasn't checked against measurements. On others r²SCAN+rVV10 mostly bound small adsorbates too strongly, with mean errors of 23% for atoms, radicals and CO on bare metals, 31% for other molecules there and 41% on bare conducting compounds. Against the RPA on its own structures, on Cu, Ru, Mo and TiN, r²SCAN+rVV10 bound molecules more strongly by 0.42 eV on average (44%, in 38 cases), and atoms and radicals by 0.45 eV (12%, in 17). rev-vdW-DF2 did so by 21% and 13%. In 70 random cases, two searches that were at least as thorough as this one differed by over 0.05 eV in five (by up to 1.2 eV, or about 50%), and in a sixth only one of them found a minimum with the molecule whole. So a lower structure is missed in a few per cent or more. In 25 cases, 1.3 to 2 times the area moved the energy by 0.02 eV on average (1%), and 0.19 at most. On ten metallic faces two more held layers moved CO's and O's energies by 0.06 eV on average (2%), and by 0.13 at most.", "notes": ["The full, ordered layer is an idealised ending."], "adsorption_energy_eV": {"r²SCAN+rVV10": -1.63, "rev-vdW-DF2": -1.51, "vdW-DF2": -1.3}, "agreement": "The 3 functionals agree on the sign. They span 0.33 eV, or 20% of r²SCAN+rVV10's value.", "log10_of_the_desorption_rate_per_s": {"about": "Only an estimate, which takes the binding energy for the barrier. Its prefactor of 1e16 per second is assumed, and could be off by two or three powers of ten. Each 0.1 eV of error in the energy is about another, and r²SCAN+rVV10 mostly binds too strongly, so the true rate is probably higher, and may lie outside the range. A reaction may come first.", "150 °C": {"r²SCAN+rVV10": -3, "range_over_the_functionals": [-3, 1]}, "300 °C": {"r²SCAN+rVV10": 2, "range_over_the_functionals": [2, 5]}}, "in_r²SCAN+rVV10": {"geometry": {"about": "A bond here is a distance within 0.4 Å of the sum of two covalent radii, or 0.3 Å with H.", "binding": "No atom of it is within bonding distance of the surface. It donates 2 hydrogen bonds and accepts 1 hydrogen bond.", "hydrogen_bonds_ang": [{"surface O–H···O": 1.44}, {"adsorbate O–H···O": 1.57}, {"adsorbate O–H···O": 1.59}], "height_of_its_lowest_O_over_the_outermost_O_ang": 2.42, "its_most_changed_bonds_free_and_adsorbed_ang": {"O–H": [[0.963, 1.009], [0.964, 1.006]], "P–O": [[1.601, 1.574], [1.468, 1.494], [1.604, 1.582]]}, "largest_move_in_the_slab_but_for_H_ang": {"Ti": 0.05}, "shortest_distance_to_its_periodic_images_ang": 9.54}, "parts_of_the_energy_eV": {"straining_the_slab": 0.27, "straining_the_adsorbate": 0.26, "joining_the_two_in_those_shapes": -2.16}, "rVV10's_term_within_the_whole_eV": -0.35, "bader_charges_e": {"net_on_the_adsorbate's_atoms": -0.02, "at_its_closest_bonds_before_and_after": {"surface H (which had bonds to 1 O)": [0.61, 0.67], "adsorbate O (which had bonds to 1 P)": [-1.54, -1.52], "adsorbate H (which had bonds to 1 O)": [0.61, 0.66], "surface O (which had bonds to 3 Ti)": [-1.23, -1.28]}}, "dipole_of_the_free_adsorbate_debye": 1.45, "work_function_clean_and_covered_eV": [3.53, 3.63], "d_band_centre_of_the_clean_site_from_the_fermi_level_eV": {"Ti": 0.75}, "structure": {"about": "In Å, from the slab's nearest atom, with z along the outward normal.", "cell_ang": [[13.688, 0.0, 0.0], [-6.844, 11.855, 0.0], [0.0, 0.0, 34.0]], "adsorbate": ["C -2.70 -0.67 6.33", "C -1.46 -1.35 5.75", "C -1.41 -1.26 4.23", "C -0.18 -1.95 3.64", "P -0.11 -1.83 1.86", "O -0.15 -0.42 1.37", "O 1.21 -2.60 1.49", "O -1.33 -2.69 1.34", "H -2.72 0.39 6.07", "H -3.61 -1.13 5.95", "H -2.72 -0.75 7.42", "H -1.44 -2.40 6.04", "H -0.56 -0.90 6.16", "H -2.32 -1.71 3.80", "H -1.42 -0.21 3.92", "H 0.74 -1.50 4.03", "H -0.16 -3.01 3.90", "H 1.27 -2.67 0.48", "H -1.64 -2.39 0.43"], "nearest_atoms_of_the_slab": ["H 0.00 0.00 0.00", "O -1.89 -2.06 -1.09", "O 1.05 -2.63 -1.09", "O 0.06 0.18 -1.03", "H -0.93 -4.79 -0.03", "H 3.97 -3.19 -0.03", "Ti -0.57 -3.13 -2.17", "O -0.91 -4.87 -0.99", "Ti 2.28 -3.78 -2.15", "O 3.97 -3.19 -1.00", "Ti 1.41 -0.95 -2.14", "Ti -3.47 -2.67 -2.15", "Ti -1.62 -0.37 -2.13", "O 3.00 -0.38 -1.12", "O 2.02 -5.44 -1.11", "O -3.84 -4.31 -1.11", "H -4.82 -1.50 -0.04", "O -4.83 -1.50 -1.00", "O -2.87 0.76 -1.12"]}}, "as_the_other_functionals_relaxed_it": {"rev-vdW-DF2": {"lattice_longer_by_percent": 0.1, "distance_from_its_H_to_Ti_ang": 3.07}, "vdW-DF2": {"lattice_longer_by_percent": 2.5, "distance_from_its_H_to_Ti_ang": 3.15}}, "orbital_levels_from_the_vacuum_eV": {"about": "An empty level within 1.2 eV of the vacuum is left out.", "r²SCAN+rVV10": {"free_adsorbate": {"highest_filled": -7.17}}}, "runs_below": "They are those on the slab with its adsorbate, and any that ran out of memory. The references' had like inputs, and are left out with their warnings. The first steps were stopped after six on purpose, which the DFT code can call a failure.", "run_times": ["run in the DFT code that needed more memory, 2 runs: 260 to 317 s each on 8 vCPUs (AMD EPYC).", "relaxations with a learned potential, and not DFT (215 atoms): 75 s on one shared H100.", "search for poses with the learned potential PET-MAD-S 1.6.0 and D3 (215 atoms): 3,559 s on 16 vCPUs (AMD EPYC).", "r²SCAN+rVV10 first steps from several poses in the DFT code, 3 runs (215 atoms): 1,100 to 2,668 s each on 16 vCPUs (AMD EPYC).", "r²SCAN+rVV10 relaxation, 5 runs (215 atoms): 1,421 to 2,814 s each on 16 vCPUs (AMD EPYC).", "r²SCAN+rVV10 single point, 3 runs (215 atoms): 490 to 995 s each on 32 vCPUs (AMD EPYC).", "rev-vdW-DF2 relaxation (215 atoms): 1,822 s on 16 vCPUs (AMD EPYC).", "rev-vdW-DF2 single point (215 atoms): 296 s on 32 vCPUs (AMD EPYC).", "vdW-DF2 relaxation (215 atoms): 2,136 s on 16 vCPUs (AMD EPYC).", "vdW-DF2 single point (215 atoms): 277 s on 32 vCPUs (Intel Xeon)."]}